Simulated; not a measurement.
{"material": "amorphous Si₅₇Al₃₈B₅ oxide", "family": "silicate glasses and oxynitrides", "design": {"base": "Si", "second": "Al", "second_percent": 38, "third": "B", "third_percent": 5, "fourth": null, "fourth_percent": 0, "nitrogen": 0}, "nominal_atomic_percent": {"Al": 13.64, "B": 1.8, "O": 64.09, "Si": 20.47}, "method": "The learned potential PET-MAD-S 1.6 cooled 6 melts of about 103 atoms (starting temperature 4000 to 4500 K) at 110 to 120 K/ps, with its pressure corrected to DFT's, to 45% of their starting temperature, and then to 300 K in a few ps. r²SCAN+rVV10 then relaxed each glass's atoms and volume at 0 K. Springs kept the hot anions from pairing. So fast a quench leaves more disorder than a real glass has, and the composition may really crystallise or unmix. VASP then calculated the cells in r²SCAN+rVV10 at one k-point, without spin. A learned potential proposes how the ions follow a strain or a field, and directions in which it slides are pinned. That can leave one cell's modulus a fifth too high. The moduli are Voigt's averages, an upper bound. Neighbours are counted within 1.32 times the cation's usual distance to its three nearest anions, and their means are over the cations. The mean bond length averages each kind of bond's median. The formation energy is from the elements' crystals and molecules, with no correction. The electrons' responses are plain r²SCAN's. The spectrum is of independent electrons on a finer mesh, with the empty bands raised by HSE06's shift. Tauc's line is fitted where α is 30,000 to 200,000 per cm, and no gap is given where it ends well below the cells' lowest transitions. The index is at 633 nm, from ε∞ in a finite field, with that spectrum's dispersion.", "check_against_measurements": {"summary": "Against measurements on dense films and bulk glasses of oxides and oxynitrides, this method's mean error, and its root-mean-square error in a change, were: density 1% low and 5% (45 cases); Young's modulus 18% low and 21% (29 cases); index 1% high and 3% (34 cases); dielectric constant κ 3% low and 37% (76 cases); Tauc gap 13% low and 23% (31 cases, and 1 with no value). Over amorphous materials of all sorts, they were 1% high and 2% for 50 bond lengths, and 1% high and 13% for 53 coordination numbers. No formation energy or thermal conductivity was compared.", "properties": {"density": {"bar": "met", "least_change_taken_as_resolved": "12%"}, "Young's modulus": {"bar": "missed, with an error in a change of 21% (23% among films), against a bar of 11% and 64% for predicting no change", "least_change_taken_as_resolved": "26%"}, "refractive index": {"bar": "missed, with an error in a change of 4.1% among films, against a bar of 3.5% and 19% for predicting no change", "least_change_taken_as_resolved": "7%"}, "dielectric constant κ": {"bar": "missed, with an error in a change of 37% (45% among films), against a bar of 15% and 90% for predicting no change", "least_change_taken_as_resolved": "57%"}, "Tauc gap": {"bar": "missed, with an error in a change of 23%, against a bar of 9% and 39% for predicting no change", "least_change_taken_as_resolved": "26%"}, "mean bond length": {"bar": "missed, with an error in a change of 2.7% among films, against a bar of 2% and 22% for predicting no change", "least_change_taken_as_resolved": "4%"}, "mean coordination number": {"bar": "missed, with an error in a change of 13% (15% among films), against a bar of 10% and 69% for predicting no change", "least_change_taken_as_resolved": "17%"}}}, "density_g_per_cm3": {"mean": 2.376, "standard_error": 0.033, "cells": 6}, "youngs_modulus_gpa": {"mean": 74.042, "standard_error": 3.894, "cells": 6}, "refractive_index": {"mean": 1.51, "standard_error": 0.01, "cells": 4}, "static_dielectric_constant": {"mean": 4.746, "standard_error": 0.184, "cells": 4}, "tauc_gap_ev": {"mean": 6.397, "standard_error": 0.09, "cells": 4}, "mean_coordination": {"mean": 4.009, "standard_error": 0.024, "cells": 6}, "mean_bond_length_angstrom": {"mean": 1.671, "standard_error": 0.002, "cells": 6}, "formation_energy_ev_per_atom": {"mean": -2.992, "standard_error": 0.007, "cells": 6}, "neighbours": {"Al": {"O": {"number": 4.167, "median_distance_angstrom": 1.779}}, "B": {"O": {"number": 3.0, "median_distance_angstrom": 1.372}}, "O": {"Al": {"number": 0.884, "median_distance_angstrom": 1.779}, "B": {"number": 0.091, "median_distance_angstrom": 1.372}, "Si": {"number": 1.273, "median_distance_angstrom": 1.617}}, "Si": {"O": {"number": 4.0, "median_distance_angstrom": 1.617}}}, "spectrum": {"note": "Near and below the gap it includes the defect states that so fast a quench leaves.", "photon_energy_ev": [5.4, 5.9, 6.4, 6.9, 7.4, 7.9, 8.4, 8.9, 9.4], "epsilon_2": [0.002, 0.011, 0.019, 0.059, 0.13, 0.261, 0.395, 0.573, 0.766]}, "notes_on_the_results": {"remarks": ["HSE06's highest filled and lowest empty levels at Γ, which may be a defect's, lie 5.42, 6.07, 5.84, 5.09 eV apart in the cells. It puts the six levels on each side of the gap 1.12 eV further apart, on average, than r²SCAN does.", "Tauc's line is fitted to the cells' mean r²SCAN spectrum of independent electrons, raised by that much, where α is 30,000 to 200,000 cm⁻¹. α first reaches 10,000 cm⁻¹ at 6.85 eV and 100,000 cm⁻¹ at 8.45 eV.", "The cells' own indices are 1.533, 1.499, 1.486, 1.521, and those cells' mean density is 2.367 g/cm³."]}, "run_times": ["melt and quench on the learned potential PET-MAD-S 1.6 (with VASP's single points, to correct its pressure), 6 runs (103 atoms): 2,773 to 6,053 s each on 4 vCPUs (AMD EPYC, Intel Xeon).", "r²SCAN+rVV10 relaxation in VASP, 6 runs (103 atoms): 234 to 456 s each on 16 vCPUs (AMD EPYC, Intel Xeon).", "r²SCAN response to a field in VASP, 4 runs (103 atoms): 861 to 1,217 s each on 16 vCPUs (AMD EPYC).", "r²SCAN+rVV10 force constants in VASP, 4 runs (103 atoms): 351 to 691 s each on 16 vCPUs (AMD EPYC, Intel Xeon).", "r²SCAN+rVV10 elastic constants in VASP, 6 runs (103 atoms): 544 to 913 s each on 16 vCPUs (AMD EPYC).", "HSE06 levels in VASP, 4 runs (103 atoms): 91 to 144 s each on 16 vCPUs (AMD EPYC, Intel Xeon).", "r²SCAN optical spectrum in VASP, 4 runs (103 atoms): 426 to 821 s each on 16 vCPUs (AMD EPYC).", "r²SCAN response to a field in VASP (again, by damped steps, as the Born charges had missed their sum rule), 2 runs (103 atoms): 1,517 to 1,586 s each on 16 vCPUs (AMD EPYC)."]}